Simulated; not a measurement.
{"formula": "CaSnF6", "space_group": "Fm-3m", "property": "point defect", "of": {"defect": "Sb on Sn's site"}, "method": {"name": "r²SCAN supercell at one k-point, searched from several starting structures in PBEsol, relaxed in VASP, given its energies by single points in our DFT code, corrected for its size, and set against HSE06's band edges", "program": "VASP 6.6.1 for the supercells' structures, with our DFT code for their energies, our DFT code for the band edges and the permittivity, and pydefect 0.10.1 for the correction", "known_error": "Twenty donors' levels were 0.15 eV from measured ones on average, but the seven deeper than 0.1 eV were 0.4 off and the worst 1.4; formation energies were 0.5 eV off for Schottky and Frenkel pairs, nearly all in halides, and a like calculation of neutral oxygen vacancies was 0.8 eV off. All those tests but the oxygen vacancies' had VASP's energies for the supercells, and not our DFT code's. The cells weren't relaxed again in our DFT code, which would usually change the energies only slightly. A capture's relaxation and emission peak are more sensitive to that."}, "notes": ["Charges from +1 to −1 were calculated, in a supercell of 48 atoms whose images lie 10.3 Å apart. There, at one mean-value k-point, away from Γ, VASP relaxed ten defect structures with PBEsol, and then, with r²SCAN, the best at each charge that the defect held. A relaxation stops, often at its first step in the second functional, once it is predicted to gain under 4 meV more in the first or 8 meV in the second, and that gain is counted. One that runs out of steps may have up to 50 meV left. The size correction (after Kumagai and Oba) uses a static permittivity of 4.4.", "The remaining notes are on the crystal's structure and ground state.", "The gap of a halide in r²SCAN is typically 25 to 35% too narrow, by our tests."], "caution": "Some of these results are doubtful; see the notes after them.", "values": {"host_band_gap_eV": 8.1, "stable_charges": [1, 0, -1], "transition_levels": [{"charges": "+1/0", "above_valence_band_eV": 5.63, "below_conduction_band_eV": 2.46}, {"charges": "0/-1", "above_valence_band_eV": 6.15, "below_conduction_band_eV": 1.95}], "formation_energy_with_fermi_level_at_valence_band_top_eV": {"+1": -4.34, "0": 1.3, "-1": 7.44}, "formation_energy_with_fermi_level_in_mid_gap_eV": -0.29, "growth_for_these_energies": {"favours_the_defect": "most", "chemical_potentials_from_elements_at_0_K_eV": {"Sb": -1.92, "Sn": -3.14}, "in_equilibrium_with": ["solid CaF₂ from the Materials Project", "solid SbF₃ from the Materials Project", "solid CaSb₃F₁₅ (structure by analogy)"]}, "unpaired_electrons": {"+1": 0, "0": 1, "-1": 0}, "capture_of_a_carrier": {"charge_before": 0, "captures": "hole", "zero_phonon_line_eV": 5.63, "relaxation_energy_eV": null, "mean_phonon_energy_meV": null, "huang_rhys_factor": null, "classical_barrier_to_nonradiative_capture_eV": null, "emission_peak_if_radiative_eV": null, "emission_width_at_300_K_eV": null}}, "structure": {"cell": {"a": 8.427}, "sites": [["Ca", "4a", 0, 0, 0], ["Sn", "4b", 0.5, 0.5, 0.5], ["F", "24e", 0.2664, 0, 0]], "relaxed_in": "r²SCAN", "starting_structure": "a calculated one from the Materials Project"}, "ground_state": {"method": "r²SCAN", "program": "our DFT code", "energy_above_hull_meV_per_atom": 0, "magnetic_order": "none"}, "notes_on_the_results": {"notes": ["Aligned by the mean electrostatic potential, HSE06's valence-band top lies 1.12 eV below r²SCAN's, and its conduction-band bottom 0.28 eV above r²SCAN's, whose gap is 6.69 eV with the supercell's settings. These values leave out spin–orbit coupling, which hardly changes the ground state's gap. Unless it is said below, a deep level stays put while those edges move, so its depth changes by that edge's shift.", "The formation energies and levels are from single points in our DFT code with r²SCAN, at the same k-point, on the structures that VASP relaxed: the perfect cell's and the defect's at charges of +1, 0 and −1. The elements' energies are our DFT code's too, as the chemical potentials are. The structures, the spins, the orbitals that decide which states count and the relaxation that follows a capture are VASP's. So are r²SCAN's own gap and band edges above, and the energy by which the perfect crystal traps a carrier, which therefore compares only roughly with the energies here.", "At a charge of +1, it has 6 F at 1.89 Å, where Sn had 6 F at 1.97 Å. At a charge of 0, with one unpaired electron and 39% of the atoms' spin on one Sb, it has 6 F at 2.03 Å, where Sn had 6 F at 1.97 Å. At a charge of −1, it has 6 F at 2.06 to 2.25 Å, where Sn had 6 F at 1.97 Å.", "At a charge of 0 the defect can capture a hole from the valence-band top, which frees 5.63 eV. The energy that the atoms then give to phonons is too sensitive to the small forces that were left on the initial structure, so it isn't given, and nor is what follows from it. Any error in HSE06's gap passes into these energies. The hole is taken from its band's edge, though by this method it first traps itself in this crystal, by 1.73 eV, which would lower the zero-phonon line by as much.", "F₂ is taken as no richer than at 1000 K and 1 bar, and all else is at 0 K. With the Fermi level less than 4.34 eV above the valence-band top, or less than 0.65 eV below the conduction-band bottom, its energy is below zero, so it would form until it had pushed the Fermi level back.", "Only the nearest neighbours are listed, so longer bonds may be left out. HSE06 often makes so wide a gap too narrow, by a few tenths of an eV or, in the widest, by over 2 eV, so levels may lie further from one edge or both than is given, and one just inside the true gap may be missed. The edges' error also passes into the formation energies of charged states, and of those with a shallow or localised carrier.", "Another form of this crystal is 2 meV per atom lower, so this one may be unstable to a distortion that this supercell can't hold."]}, "run_times": {"this_property": ["Our DFT code, HSE06 single point (8 atoms, 4×4×4 k-mesh): 12 s on 16 vCPUs (AMD EPYC).", "Our DFT code, r²SCAN single point with band energies (8 atoms, 5×5×5 k-mesh, bands at 4 k-points): 5 s on 4 vCPUs (AMD EPYC).", "Our DFT code, r²SCAN DFPT Γ-point phonons, permittivity and Born charges with their ground state (8 atoms, 4×4×4 k-mesh, further k-points of its own for the field's response): 27 s on 4 vCPUs (AMD EPYC).", "pydefect, finite-size charge corrections, 11 runs: 2 s each on 4 vCPUs (AMD EPYC), summing to 22 s.", "Our DFT code, r²SCAN single point, 4 runs (48 atoms, 1 k-point): from 15 s (charged cell) to 31 s (spin-polarised) on 4 vCPUs (Intel Xeon), summing to 80 s.", "Its runs, timed or not, include those on the perfect crystal, and any on an element, but not those behind its hull of competing phases."]}}